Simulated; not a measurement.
{"material": "YZn₁₂ on ZnSe(110)", "family": "metallic compounds on III–V and II–VI semiconductors", "design": {"semiconductor": "ZnSe", "face": "(110)", "contact": "YZn12"}, "name": "YZn₁₂ on ZnSe(110)", "semiconductor": "ZnSe", "semiconductor_face": "(110)", "contact": "YZn12", "contact_structure": "relaxed from COD 1527707", "contact_space_group": "I4/mmm", "spin": "none, so any magnetic order is left out", "terminating_element": null, "segregated_element": null, "method": "Periodic cells of alternating semiconductor and contact, each with two interfaces and its own orientation of the contact, which takes the strain. The learned potential PET-MAD chose each cell's endings and arrangement. Our DFT code then relaxed all but the semiconductor's middle in r²SCAN (PAW, 480 eV). A barrier joins r²SCAN's Fermi level to the bulk's HSE06 band edges through the electrostatic potential in that middle, with spin–orbit coupling in the valence edge. It and the interface energy are means of the cell's two interfaces. The interface energy is against the bulk semiconductor and the strained contact, whose strain energy is the learned potential's, at the chemical potentials given, which are in the middle of any range that is left free, and against the pure element for any added atoms. That with no reservoir has each cell at the potentials that favour it least, of those that the two crystals allow. A relaxation has settled once its forces are under 0.12 eV/Å and the next step promises under 0.03 eV, or once they are under 0.35 eV/Å and two steps have gained under 0.03 eV.", "check_against_measurements": {"summary": "This method failed its comparison with measurements on such contacts. Against 47 published barriers of cleanly laid contacts on III–V crystals, nearly all pure metals and two on an antimony-covered face, it was 0.30 eV off (root mean square), and 0.19 eV too low on average. The difference between two contacts on one crystal was 0.22 eV off, which is worse than the 0.17 eV of predicting none, though the difference between two semiconductors under one metal did beat that. These compounds, the ordered alloys and interface energies are unchecked. So these values are this method's, and aren't known to be a real contact's.", "properties": {}}, "notes": ["every interface is clean and at 0 K; the search lets the outer 3 to 4 Å of each crystal mix, which for a reactive metal can take up most or all of the contact, as that may be only 11 Å thick", "the search is short and can miss the lowest arrangement, and the barriers have no image lowering or band bending", "the k-mesh is shifted to leave out the zone's centre, so states at a band's very edge aren't sampled; a negative barrier means that the Fermi level lies in the band, and its size is rough", "VASP supplied the band edges' small steps from the k-mesh to the true extrema, and the spin–orbit shift", "the comparison with measurements above has no II–VI crystal; in a separate one, electron barriers on ZnS, ZnTe and CdTe were nearly 0.4 eV too low"], "caution": "Some of these results are doubtful; see the notes after them.", "electron_barrier_eV": 0.53, "hole_barrier_eV": 1.76, "hse06_band_gap_eV": 2.29, "interface_energy_J_per_m2": 0.69, "interface_energy_with_no_reservoir_J_per_m2": 1.25, "values_are": "means over the cells", "cells_without_a_result": 0, "barrier_standard_error_eV": 0.14, "barrier_standard_error_is": "from the 0.14 eV by which such a contact's cells usually scatter", "chemical_potentials_against_the_elements_eV": {"Zn": -0.12, "Se": -1.58, "Y": -1.42}, "cells": [{"contact_face": "(101)", "contact_strains_percent": [3.8, -1.4], "area_angstrom2": 90.8, "formula": "Se52Y11Zn130", "electron_barrier_eV": 0.53, "hole_barrier_eV": 1.76, "interface_energy_J_per_m2": 0.69, "rough_electron_barriers_at_the_semiconductors_upper_and_lower_faces_from_the_field_in_its_middle_eV": [0.61, 0.46], "k_mesh": [4, 2, 1], "largest_force_eV_per_angstrom": 0.078, "relaxation_settled": true, "thickest_mixed_layer_angstrom": 2.1, "contact_atoms": 90, "contact_atoms_over_3.6_angstrom_from_the_semiconductors": 57, "structure_from_the_learned_potential": {"lattice_angstrom": [[4.007, 5.667, 0.0], [-12.022, 5.667, 0.0], [-3.29, 1.136, 41.928]], "species": ["Zn", "Zn", "Zn", "Zn", "Zn", "Zn", "Zn", "Zn", "Zn", "Zn", "Zn", "Zn", "Zn", "Zn", "Zn", "Zn", "Zn", "Zn", "Zn", "Zn", "Y", "Zn", "Zn", "Zn", "Zn", "Y", "Y", "Zn", "Zn", "Zn", "Se", "Se", "Se", "Se", "Se", "Se", "Se", "Se", "Zn", "Zn", "Zn", "Zn", "Zn", "Zn", "Zn", "Zn", "Se", "Se", "Se", "Se", "Se", "Se", "Se", "Se", "Zn", "Zn", "Zn", "Zn", "Se", "Se", "Se", "Se", "Zn", "Zn", "Zn", "Zn", "Se", "Se", "Se", "Se", "Zn", "Zn", "Zn", "Zn", "Se", "Se", "Se", "Se", "Zn", "Zn", "Zn", "Zn", "Se", "Se", "Se", "Se", "Zn", "Zn", "Zn", "Zn", "Se", "Se", "Se", "Se", "Zn", "Zn", "Zn", "Zn", "Se", "Se", "Se", "Se", "Zn", "Zn", "Zn", "Zn", "Se", "Se", "Se", "Se", "Zn", "Zn", "Zn", "Zn", "Zn", "Zn", "Se", "Zn", "Se", "Zn", "Se", "Se", "Se", "Se", "Se", "Zn", "Se", "Y", "Y", "Zn", "Zn", "Y", "Zn", "Zn", "Zn", "Y", "Zn", "Zn", "Zn", "Zn", "Zn", "Zn", "Zn", "Zn", "Zn", "Zn", "Zn", "Zn", "Zn", "Zn", "Zn", "Zn", "Zn", "Zn", "Zn", "Zn", "Zn", "Zn", "Zn", "Zn", "Zn", "Y", "Y", "Zn", "Zn", "Zn", "Zn", "Zn", "Zn", "Zn", "Zn", "Zn", "Zn", "Zn", "Zn", "Zn", "Zn", "Zn", "Zn", "Zn", "Zn", "Zn", "Zn", "Zn", "Zn", "Zn", "Zn", "Y", "Y", "Zn", "Zn", "Zn", "Zn"], "cartesian_positions_angstrom": [[-6.039, 5.327, -17.4], [0.022, 2.515, -17.411], [-1.574, 6.64, -17.116], [-7.551, 9.444, -17.036], [-5.612, 7.725, -16.578], [-2.039, 3.798, -16.452], [0.452, 4.869, -16.43], [-10.627, 6.354, -16.389], [2.8, 5.937, -16.358], [-8.089, 6.533, -16.329], [-3.293, 8.841, -16.367], [-4.673, 3.464, -16.309], [-3.786, 5.936, -15.918], [-9.698, 8.829, -15.681], [-5.358, 10.035, -15.416], [0.72, 7.258, -15.254], [-1.121, 5.41, -14.574], [-7.161, 8.085, -14.53], [-1.984, 7.674, -14.521], [-7.68, 10.687, -14.414], [-0.307, 2.413, -14.204], [-3.14, 3.975, -14.222], [-4.551, 7.745, -14.213], [1.718, 5.235, -14.121], [-9.472, 6.674, -14.072], [-6.307, 5.184, -14.102], [0.096, 7.3, -12.294], [-9.789, 8.291, -12.246], [-2.829, 8.23, -12.242], [-6.006, 8.348, -12.19], [0.214, 4.378, -12.143], [-4.343, 4.391, -12.11], [-7.946, 9.928, -12.01], [-8.2, 4.569, -11.995], [-2.026, 1.44, -10.133], [-1.963, 7.053, -10.127], [-10.03, 7.158, -10.009], [-5.976, 7.144, -10.014], [-7.982, 11.37, -10.032], [-4.03, 5.674, -10.017], [-8.009, 5.781, -9.903], [0.13, 5.502, -9.844], [-2.07, 2.768, -8.038], [-1.995, 8.498, -8.02], [-9.978, 8.495, -7.985], [-6.007, 8.534, -7.987], [-4.007, 4.247, -8.048], [-8.015, 9.948, -8.035], [-7.992, 4.249, -8.013], [-0.034, 4.147, -7.941], [-6.011, 7.084, -6.011], [-2.004, 7.084, -6.011], [-10.018, 7.084, -6.011], [-2.004, 1.417, -6.011], [-8.014, 5.667, -6.011], [-4.007, 5.667, -6.011], [-8.014, 11.334, -6.011], [0.0, 5.667, -6.011], [-8.014, 4.25, -4.007], [-4.007, 4.25, -4.007], [-8.014, 9.918, -4.007], [0.0, 4.25, -4.007], [-6.011, 8.501, -4.007], [-2.004, 8.501, -4.007], [-10.018, 8.501, -4.007], [-2.004, 2.834, -4.007], [-6.011, 7.084, -2.004], [-2.004, 7.084, -2.004], [-10.018, 7.084, -2.004], [-2.004, 1.417, -2.004], [-8.014, 5.667, -2.004], [-4.007, 5.667, -2.004], [0.0, 0.0, -2.004], [0.0, 5.667, -2.004], [-8.014, 4.25, 0.0], [-4.007, 4.25, 0.0], [-8.014, 9.918, 0.0], [0.0, 4.25, 0.0], [-6.011, 8.501, 0.0], [-2.004, 8.501, 0.0], [-10.018, 8.501, 0.0], [-2.004, 2.834, 0.0], [-6.011, 7.084, 2.004], [-2.004, 7.084, 2.004], [-10.018, 7.084, 2.004], [-2.004, 1.417, 2.004], [-8.014, 5.667, 2.004], [-4.007, 5.667, 2.004], [-8.014, 11.334, 2.004], [0.0, 5.667, 2.004], [-8.014, 4.25, 4.007], [-4.007, 4.25, 4.007], [-8.014, 9.918, 4.007], [0.0, 4.25, 4.007], [-6.011, 8.501, 4.007], [-2.004, 8.501, 4.007], [2.004, 2.834, 4.007], [-2.004, 2.834, 4.007], [-6.011, 7.084, 6.011], [-2.004, 7.084, 6.011], [-10.018, 7.084, 6.011], [-2.004, 1.417, 6.011], [-8.014, 5.667, 6.011], [-4.007, 5.667, 6.011], [-8.014, 11.334, 6.011], [0.0, 5.667, 6.011], [-8.01, 9.799, 7.905], [-0.076, 4.256, 8.017], [-3.995, 4.245, 8.03], [-7.964, 4.281, 8.079], [1.925, 2.88, 7.928], [-1.994, 8.492, 8.026], [-2.025, 2.793, 8.022], [-5.937, 8.473, 8.056], [-8.107, 11.203, 9.813], [-3.936, 5.805, 9.843], [-10.08, 7.027, 9.832], [-7.934, 5.866, 9.955], [-2.104, 1.296, 10.004], [-0.121, 5.541, 10.098], [-1.956, 7.248, 10.168], [-5.879, 7.246, 10.24], [-8.115, 9.904, 11.899], [-0.011, 3.852, 11.921], [-3.484, 4.951, 12.275], [-2.011, 2.048, 12.344], [-8.218, 5.128, 12.415], [-3.76, 7.873, 12.407], [-10.738, 6.609, 12.489], [1.938, 4.898, 13.264], [-4.628, 3.133, 13.438], [-1.349, 4.254, 14.419], [0.81, 7.037, 14.414], [-4.581, 5.635, 14.465], [-5.443, 9.894, 14.499], [-7.423, 7.082, 14.536], [1.816, 2.739, 14.701], [-1.881, 7.255, 14.828], [-0.46, 1.344, 14.863], [-6.547, 4.04, 14.877], [-7.918, 10.226, 14.918], [-4.439, 7.878, 15.541], [1.59, 5.051, 15.82], [-10.001, 6.277, 16.047], [-3.913, 3.516, 16.145], [-3.094, 5.99, 16.691], [-0.438, 6.359, 16.738], [-8.121, 4.573, 16.758], [-2.064, 1.753, 16.78], [-6.465, 9.115, 16.78], [-5.673, 5.675, 16.78], [0.366, 2.875, 16.817], [-9.071, 8.835, 16.881], [-2.096, 8.502, 17.416], [3.907, 5.703, 17.476], [-1.713, 4.128, 17.728], [-7.742, 6.92, 17.785], [-3.549, 2.27, 18.879], [-9.573, 5.092, 18.864], [-1.798, 6.339, 18.935], [-7.784, 9.153, 19.011], [-4.77, 7.77, 18.923], [1.232, 4.949, 18.98], [-6.811, 4.932, 18.96], [-0.785, 2.148, 18.961], [-4.096, 4.765, 18.891], [-10.078, 7.591, 18.99], [-1.909, 8.58, 20.186], [-7.92, 11.427, 20.18], [-7.354, 7.047, 20.646], [-1.386, 4.222, 20.59], [-7.927, 4.348, 21.147], [-1.949, 1.514, 21.113], [-6.481, 9.564, 21.148], [-0.498, 6.711, 21.151], [-5.489, 5.294, 21.15], [0.501, 2.468, 21.134], [-3.052, 6.245, 21.13], [-9.062, 9.068, 21.212], [-9.623, 6.381, 21.678], [-3.617, 3.546, 21.693], [-5.039, 7.689, 22.077], [0.918, 4.832, 22.112], [-0.953, 2.996, 23.294], [-6.899, 5.819, 23.4], [0.825, 7.079, 23.336], [-5.188, 9.929, 23.34], [-2.194, 8.477, 23.376], [3.798, 5.663, 23.301], [-4.159, 5.664, 23.323], [1.696, 2.759, 23.344], [-1.398, 5.491, 23.418], [-7.432, 8.324, 23.337]]}, "structure_relaxed_in_r2scan": {"lattice_angstrom": [[4.007, 5.667, 0.0], [-12.022, 5.667, 0.0], [-3.316, 1.124, 41.987]], "species": ["Zn", "Zn", "Zn", "Zn", "Zn", "Zn", "Zn", "Zn", "Zn", "Zn", "Zn", "Zn", "Zn", "Zn", "Zn", "Zn", "Zn", "Zn", "Zn", "Zn", "Y", "Zn", "Zn", "Zn", "Zn", "Y", "Y", "Zn", "Zn", "Zn", "Se", "Se", "Se", "Se", "Se", "Se", "Se", "Se", "Zn", "Zn", "Zn", "Zn", "Zn", "Zn", "Zn", "Zn", "Se", "Se", "Se", "Se", "Se", "Se", "Se", "Se", "Zn", "Zn", "Zn", "Zn", "Se", "Se", "Se", "Se", "Zn", "Zn", "Zn", "Zn", "Se", "Se", "Se", "Se", "Zn", "Zn", "Zn", "Zn", "Se", "Se", "Se", "Se", "Zn", "Zn", "Zn", "Zn", "Se", "Se", "Se", "Se", "Zn", "Zn", "Zn", "Zn", "Se", "Se", "Se", "Se", "Zn", "Zn", "Zn", "Zn", "Se", "Se", "Se", "Se", "Zn", "Zn", "Zn", "Zn", "Se", "Se", "Se", "Se", "Zn", "Zn", "Zn", "Zn", "Zn", "Zn", "Se", "Zn", "Se", "Zn", "Se", "Se", "Se", "Se", "Se", "Zn", "Se", "Y", "Y", "Zn", "Zn", "Y", "Zn", "Zn", "Zn", "Y", "Zn", "Zn", "Zn", "Zn", "Zn", "Zn", "Zn", "Zn", "Zn", "Zn", "Zn", "Zn", "Zn", "Zn", "Zn", "Zn", "Zn", "Zn", "Zn", "Zn", "Zn", "Zn", "Zn", "Zn", "Zn", "Y", "Y", "Zn", "Zn", "Zn", "Zn", "Zn", "Zn", "Zn", "Zn", "Zn", "Zn", "Zn", "Zn", "Zn", "Zn", "Zn", "Zn", "Zn", "Zn", "Zn", "Zn", "Zn", "Zn", "Zn", "Zn", "Y", "Y", "Zn", "Zn", "Zn", "Zn"], "cartesian_positions_angstrom": [[-6.039, 5.344, -17.44], [0.049, 2.533, -17.481], [-1.564, 6.653, -17.158], [-7.542, 9.465, -17.107], [-5.635, 7.762, -16.6], [-2.049, 3.813, -16.514], [0.44, 4.901, -16.465], [-10.607, 6.365, -16.435], [2.834, 5.912, -16.416], [-8.082, 6.584, -16.374], [-3.298, 8.823, -16.386], [-4.682, 3.49, -16.308], [-3.784, 5.968, -15.911], [-9.725, 8.843, -15.781], [-5.355, 10.051, -15.435], [0.732, 7.288, -15.312], [-1.138, 5.414, -14.599], [-7.206, 8.111, -14.506], [-2.016, 7.675, -14.495], [-7.666, 10.742, -14.35], [-0.308, 2.453, -14.286], [-3.172, 4.004, -14.225], [-4.586, 7.775, -14.205], [1.74, 5.274, -14.166], [-9.48, 6.715, -14.113], [-6.326, 5.173, -14.095], [0.116, 7.3, -12.36], [-9.789, 8.256, -12.228], [-2.737, 8.281, -12.213], [-5.96, 8.335, -12.158], [0.245, 4.351, -12.139], [-4.359, 4.373, -12.062], [-7.928, 9.857, -11.963], [-8.196, 4.526, -11.945], [-2.023, 1.427, -10.123], [-1.964, 7.03, -10.098], [-10.034, 7.138, -9.989], [-5.975, 7.127, -9.978], [-7.986, 11.345, -10.038], [-4.024, 5.661, -10.013], [-8.007, 5.761, -9.893], [0.132, 5.493, -9.866], [-2.07, 2.758, -8.067], [-1.996, 8.484, -8.048], [-9.981, 8.496, -8.004], [-6.009, 8.534, -8.0], [-4.008, 4.239, -8.021], [-8.015, 9.943, -8.007], [-7.992, 4.241, -7.982], [-0.034, 4.155, -7.934], [-6.011, 7.084, -6.011], [-2.004, 7.084, -6.011], [-10.018, 7.084, -6.011], [-2.004, 1.417, -6.011], [-8.014, 5.667, -6.011], [-4.007, 5.667, -6.011], [-8.014, 11.334, -6.011], [0.0, 5.667, -6.011], [-8.014, 4.25, -4.007], [-4.007, 4.25, -4.007], [-8.014, 9.918, -4.007], [0.0, 4.25, -4.007], [-6.011, 8.501, -4.007], [-2.004, 8.501, -4.007], [-10.018, 8.501, -4.007], [-2.004, 2.834, -4.007], [-6.011, 7.084, -2.004], [-2.004, 7.084, -2.004], [-10.018, 7.084, -2.004], [-2.004, 1.417, -2.004], [-8.014, 5.667, -2.004], [-4.007, 5.667, -2.004], [0.0, 0.0, -2.004], [0.0, 5.667, -2.004], [-8.014, 4.25, 0.0], [-4.007, 4.25, 0.0], [-8.014, 9.918, 0.0], [0.0, 4.25, 0.0], [-6.011, 8.501, 0.0], [-2.004, 8.501, 0.0], [-10.018, 8.501, 0.0], [-2.004, 2.834, 0.0], [-6.011, 7.084, 2.004], [-2.004, 7.084, 2.004], [-10.018, 7.084, 2.004], [-2.004, 1.417, 2.004], [-8.014, 5.667, 2.004], [-4.007, 5.667, 2.004], [-8.014, 11.334, 2.004], [0.0, 5.667, 2.004], [-8.014, 4.25, 4.007], [-4.007, 4.25, 4.007], [-8.014, 9.918, 4.007], [0.0, 4.25, 4.007], [-6.011, 8.501, 4.007], [-2.004, 8.501, 4.007], [2.004, 2.834, 4.007], [-2.004, 2.834, 4.007], [-6.011, 7.084, 6.011], [-2.004, 7.084, 6.011], [-10.018, 7.084, 6.011], [-2.004, 1.417, 6.011], [-8.014, 5.667, 6.011], [-4.007, 5.667, 6.011], [-8.014, 11.334, 6.011], [0.0, 5.667, 6.011], [-8.023, 9.803, 7.885], [-0.078, 4.25, 7.997], [-4.002, 4.256, 8.011], [-7.964, 4.292, 8.058], [1.918, 2.872, 7.965], [-1.998, 8.498, 8.038], [-2.035, 2.794, 8.048], [-5.938, 8.486, 8.074], [-8.147, 11.207, 9.807], [-3.971, 5.816, 9.841], [-10.099, 6.999, 9.82], [-7.942, 5.877, 9.965], [-2.139, 1.3, 9.997], [-0.142, 5.51, 10.118], [-1.963, 7.236, 10.13], [-5.898, 7.264, 10.196], [-8.189, 9.905, 11.863], [-0.037, 3.768, 11.875], [-3.53, 4.966, 12.225], [-2.005, 2.034, 12.356], [-8.15, 5.124, 12.4], [-3.687, 7.891, 12.442], [-10.732, 6.55, 12.512], [1.88, 4.932, 13.246], [-4.564, 3.136, 13.45], [-1.311, 4.255, 14.423], [0.825, 7.033, 14.409], [-4.526, 5.633, 14.473], [-5.443, 9.888, 14.482], [-7.393, 7.073, 14.588], [1.85, 2.749, 14.671], [-1.86, 7.228, 14.806], [-0.419, 1.337, 14.868], [-6.497, 4.044, 14.913], [-7.9, 10.218, 14.88], [-4.419, 7.897, 15.549], [1.57, 5.054, 15.808], [-9.975, 6.292, 16.057], [-3.898, 3.504, 16.127], [-3.08, 5.981, 16.696], [-0.432, 6.377, 16.747], [-8.121, 4.579, 16.743], [-2.046, 1.747, 16.778], [-6.469, 9.16, 16.811], [-5.647, 5.672, 16.823], [0.398, 2.867, 16.827], [-9.054, 8.855, 16.874], [-2.082, 8.503, 17.428], [3.91, 5.698, 17.469], [-1.696, 4.114, 17.749], [-7.738, 6.93, 17.811], [-3.552, 2.267, 18.871], [-9.556, 5.095, 18.885], [-1.802, 6.332, 18.939], [-7.794, 9.162, 19.022], [-4.788, 7.769, 18.913], [1.231, 4.944, 18.982], [-6.817, 4.929, 18.962], [-0.751, 2.145, 18.959], [-4.108, 4.766, 18.897], [-10.082, 7.605, 18.994], [-1.898, 8.583, 20.168], [-7.913, 11.436, 20.172], [-7.374, 7.038, 20.622], [-1.4, 4.214, 20.558], [-7.942, 4.331, 21.135], [-1.951, 1.504, 21.092], [-6.494, 9.575, 21.16], [-0.511, 6.71, 21.158], [-5.499, 5.292, 21.153], [0.504, 2.476, 21.15], [-3.063, 6.257, 21.152], [-9.054, 9.06, 21.246], [-9.613, 6.385, 21.762], [-3.623, 3.549, 21.717], [-5.077, 7.689, 22.087], [0.937, 4.849, 22.113], [-0.972, 2.986, 23.28], [-6.925, 5.81, 23.392], [0.83, 7.094, 23.328], [-5.188, 9.923, 23.364], [-2.194, 8.483, 23.396], [3.79, 5.664, 23.316], [-4.193, 5.656, 23.327], [1.668, 2.76, 23.357], [-1.393, 5.495, 23.437], [-7.432, 8.328, 23.389]]}}], "notes_on_the_results": {"notes": ["in its cell the two crystals have mixed, so the interface isn't abrupt: the barrier there is that of the mixed layer found, and not of the contact's own crystal and face, and the interface energy includes the heat of that reaction, as far as this thin cell and short search let it go", "the search could add or remove atoms at the chemical potentials given, as if from a reservoir, and the interface energy includes what that gained; had the two crystals been their only source, with pure elements left over, the same cells would give 1.25 J/m², or less if those elements reacted in turn", "the calculated gap is 0.2 to 0.4 eV narrower than the measured one"]}, "run_times": ["structure search with the learned potential PET-MAD (193 atoms): 640 s on 16 vCPUs (AMD EPYC).", "r²SCAN relaxation in our DFT code (193 atoms): 115 s on 60 vCPUs (AMD EPYC).", "r²SCAN single point in our DFT code (193 atoms): 468 s on 60 vCPUs (AMD EPYC)."]}